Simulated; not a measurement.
{"formula": "Tl4GeBr6", "space_group": "P4/mnc", "property": "Bader charges", "method": {"name": "r²SCAN+rVV10, with Bader's analysis of the density", "program": "our DFT code", "known_error": "In our tests on over 100 crystals, our DFT code's and VASP's mean charges of an element differed by 0.01 e in the median, and by about 0.3 e at most, in perchlorates, where our DFT code's match a calculation with all the electrons."}, "notes": ["A Bader charge is not an oxidation state: in a salt it's usually smaller, and in an alloy it also counts how the atoms share the space.", "Our own script averages the atoms' charges, and gives any maximum of the density on a bond between two like atoms of a non-metal or metalloid to those atoms.", "The values leave out spin–orbit coupling.", "The remaining notes are on the crystal's structure and ground state.", "Without spin–orbit coupling, the gap in r²SCAN+rVV10 of a halide of Tl or Pb is typically about 10% too narrow.", "With spin–orbit coupling a gap in r²SCAN+rVV10 is usually too narrow, so it needn't be nearer the real one than the gap without."], "values": {"mean_charges_e": {"Tl": 0.67, "Ge": 0.97, "Br": -0.61}, "mean_basin_volumes_Å3": {"Tl": 29.8, "Ge": 17.3, "Br": 34.3}}, "structure": {"cell": {"a": 8.55, "c": 9.365}, "sites": [["Tl", "8g", 0.1481, 0.6481, 0.25], ["Ge", "2a", 0, 0, 0], ["Br", "4e", 0, 0, 0.296], ["Br", "8h", 0.1378, 0.3038, 0]], "relaxed_in": "r²SCAN+rVV10", "starting_structure": "a calculated one from the Alexandria database"}, "ground_state": {"method": "r²SCAN+rVV10", "program": "our DFT code", "energy_above_hull_meV_per_atom": 3, "magnetic_order": "none"}, "run_times": {"this_property": ["Our DFT code, r²SCAN+rVV10 single point with Bader charges (22 atoms, 54 k-points): 60 s on 4 vCPUs (Intel Xeon)."]}}